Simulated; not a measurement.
{"formula": "Sr2Ac3PaN6", "space_group": "C2/m", "property": "spin–orbit splittings at the band edges", "method": {"name": "r²SCAN with spin–orbit coupling", "program": "dft", "known_error": "In our tests on 11 semiconductors with no atom heavier than tellurium, r²SCAN's split-off energies were typically 5% under the measured ones (in Carrier and Wei, arXiv:cond-mat/0403409), while its gaps are usually too narrow, and its spin splittings have had only one test against measurement (Sakano et al., arXiv:1205.3005)."}, "notes": ["The bands, and so the gap, were made self-consistent with spin–orbit coupling, with no atom moved.", "The crystal has an inversion, which with time reversal keeps every level twofold, so no band's spins are split.", "Coordinates of k are in the reciprocal axes of the conventional cell.", "The remaining notes are on the crystal's structure and ground state.", "Few compounds of Pa have been made, so a missing competing phase is likelier than usual.", "With spin–orbit coupling a gap in r²SCAN is usually too narrow, so it needn't be nearer the real one than the gap without."], "structure": {"cell": {"a": 6.573, "b": 11.4, "c": 6.52, "beta": 109.11}, "sites": [["Sr", "4g", 0, 0.167, 0], ["Ac", "2c", 0, 0, 0.5], ["Ac", "4h", 0, 0.336, 0.5], ["Pa", "2b", 0, 0.5, 0], ["N", "4i", 0.2866, 0, 0.2513], ["N", "8j", 0.2169, 0.3591, 0.2303]], "relaxed_in": "r²SCAN", "starting_structure": "a calculated one from the Alexandria database"}, "values": {"r²SCAN_gap_without_the_coupling_eV": 0.84, "r²SCAN_gap_with_the_coupling_eV": 0.62, "valence_top_at": "zone-boundary point k = (0.5, 0.5, −0.5)", "conduction_bottom_at": "zone-boundary point k = (0.5, 0.5, −0.5)", "valence_spin_splitting_meV": 0, "valence_spin_splitting_coefficient_α_eV_Å": 0, "conduction_spin_splitting_meV": 0, "conduction_spin_splitting_coefficient_α_eV_Å": 0}, "ground_state": {"method": "r²SCAN", "program": "dft", "energy_above_hull_meV_per_atom": 33, "magnetic_order": "none"}, "notes_on_the_results": {"notes": ["Without the coupling, neither edge is a threefold level that lies clear of the other bands, so no split-off energy is given.", "The remaining notes are on the crystal's structure and ground state.", "At its size, the gap in r²SCAN is typically 20 to 40% too narrow, by our tests, and can be under half the real one."]}, "run_times": {"this_property": ["r²SCAN+SOC single point with band energies (12 atoms, 4×4×4 k-mesh, with a search for the band edges over many further k-points): 4.9 min on 16 vCPUs (Intel Xeon)."]}}